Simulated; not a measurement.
{"formula": "CsPt2Se3", "space_group": "R-3m", "property": "effective masses", "method": {"name": "r²SCAN+rVV10 without spin–orbit coupling or phonons, as the bare bands' conductivity masses, averaged over each edge's carriers at 300 K", "program": "The DFT code and BoltzTraP2 26.3.1", "known_error": "In our tests against HSE06 with spin–orbit coupling, r²SCAN's mean masses were 8% off for the electrons of 12 semiconductors and 13% off for the holes of nine, which were mostly too light."}, "notes": ["A carrier's mass is the harmonic mean over directions.", "The distance to the next band is the least at one k-point, among the states within 0.1 eV of the edge.", "Spin–orbit coupling on its heavy atoms can change the masses markedly.", "Coordinates of k are in the reciprocal axes of the conventional cell.", "The remaining notes are on the crystal's structure and ground state.", "The gap in r²SCAN+rVV10 is typically 20 to 30% too narrow, by our tests.", "With spin–orbit coupling a gap in r²SCAN+rVV10 is usually too narrow, so it needn't be nearer the real one than the gap without."], "structure": {"cell": {"a": 7.399, "c": 21.166}, "sites": [["Cs", "6c", 0, 0, 0.1995], ["Pt", "3a", 0, 0, 0], ["Pt", "9e", 0.5, 0, 0], ["Se", "18h", 0.1624, 0.8376, 0.6075]], "relaxed_in": "r²SCAN+rVV10", "starting_structure": "a calculated one from the Materials Project"}, "values": {"electron_mass_mₑ": 0.42, "electron_masses_by_direction_mₑ": {"in the ab plane": 0.34, "along c": 0.82}, "electron_density_of_states_mass_mₑ": 0.98, "effective_density_of_conduction_states_at_300_K_per_cm3": 2.4e+19, "conduction_bottom_at": "zone-boundary point k = (0, 0.5, 1)", "distance_to_the_next_conduction_band_eV": 0.56, "hole_mass_mₑ": 1.8, "hole_masses_by_direction_mₑ": {"in the ab plane": 1.5, "along c": 2.8}, "hole_density_of_states_mass_mₑ": 7.4, "effective_density_of_valence_states_at_300_K_per_cm3": 5e+20, "valence_top_at": "zone-boundary point k = (0, 0.5, 1)", "distance_to_the_next_valence_band_eV": 0.06}, "ground_state": {"method": "r²SCAN+rVV10", "program": "dft", "energy_above_hull_meV_per_atom": 0, "magnetic_order": "none"}, "run_times": {"this_property": ["r²SCAN+rVV10 single point with band energies (12 atoms, 3×3×3 k-mesh, bands at 28 k-points): 17 s on 4 vCPUs (AMD EPYC).", "r²SCAN+rVV10 single point with band energies, 5 runs (12 atoms, 3×3×3 k-mesh): from 14 s (bands at 163 k-points) to 25 s (bands at 320 k-points) on 16 vCPUs (AMD EPYC), summing to 1.7 min.", "BoltzTraP2, band interpolation and Boltzmann transport (12 atoms, 6 bands, 591 irreducible k-points): 17 s on 4 vCPUs (Intel Xeon).", "Together these used 29 vCPU-minutes."]}}